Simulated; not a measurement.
{"formula": "La4As2P", "space_group": "Cmcm", "property": "Bader charges", "method": {"name": "r²SCAN+rVV10, with Bader's analysis of the density", "program": "our DFT code", "known_error": "In our tests on over 100 crystals, our DFT code's and VASP's mean charges of an element differed by 0.01 e in the median, and by about 0.3 e at most, in perchlorates, where our DFT code's match a calculation with all the electrons."}, "notes": ["Sites are numbered by element in the order of the structure's list, and are given only where an element's atoms differ by 0.05 e or more.", "A Bader charge is not an oxidation state: in a salt it's usually smaller, and in an alloy it also counts how the atoms share the space.", "Our own script averages the atoms' charges, and gives any maximum of the density on a bond between two like atoms of a non-metal or metalloid to those atoms.", "Electrons between the atoms, as in an electride, count as an atom's unless the density has a maximum there."], "caution": "The crystal's structure or ground state is in some doubt; see the notes after the results.", "values": {"mean_charges_e": {"La": 1.38, "As": -1.82, "P": -1.89}, "charges_of_unlike_sites_e": {"La1": 1.49, "La2": 1.39, "La3": 1.33}, "mean_basin_volumes_Å3": {"La": 26.2, "As": 34.4, "P": 35.8}}, "structure": {"cell": {"a": 4.237, "b": 14.143, "c": 13.974}, "sites": [["La", "4a", 0, 0, 0], ["La", "4c", 0, 0.4562, 0.25], ["La", "8f", 0, 0.2774, 0.6292], ["As", "8f", 0, 0.36, 0.0623], ["P", "4c", 0, 0.1022, 0.25]], "relaxed_in": "r²SCAN+rVV10", "starting_structure": "a calculated one from the Alexandria database"}, "ground_state": {"method": "r²SCAN+rVV10", "program": "our DFT code", "energy_above_hull_meV_per_atom": 89, "magnetic_order": "antiferromagnetic"}, "notes_on_the_results": {"notes": ["The remaining notes are on the crystal's structure and ground state.", "Only some starts reach its moments, and DFT often gives such a metal moments that the real one lacks, so this one's may not be real."]}, "run_times": {"this_property": ["Our DFT code, r²SCAN+rVV10 single point with Bader charges, 2 runs (14 atoms, 240 k-points, spin-polarised): 2.1 to 3.4 min each on 16 vCPUs (AMD EPYC)."]}}